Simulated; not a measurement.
{"series": "Ions by the loss of Cl from OsClₙ, in the gas", "what_changes": "the number of Cl ligands, n", "about": "These values are gathered from the members' own records, and the series may have further members that aren't given here. A pair of members is compared in the methods that have both. The methods disagree on it if two put it in opposite orders, each by more than any stated margin, and it's otherwise too close to tell if one is within that margin. Signs are counted likewise. A percentage is null where the mean size is within the margin. Agreement between methods doesn't show that they're right.", "quantities": [{"quantity": "the threshold at 0 K of dissociative attachment, with the electron on what is lost, in eV", "methods_and_checks": ["A threshold is the least energy that an electron has to bring for the parts at rest, with no barrier or resonance calculated, and a negative one means that the step gives out energy. Single points in PySCF, in a triple-zeta basis with diffuse functions (quadruple zeta for CCSD(T)), on ωB97X-D3(BJ) structures, with a shared spin–orbit shift and, unless the value is vertical, zero-point energy. A member may never have been made. Each ion has the lowest form that any start reached. Other isomers weren't searched for, and may lie lower. Thresholds of attachment aren't checked against measurements."], "members": [{"member": "e⁻ + OsCl → Os + Cl⁻", "note": "The spin–orbit shift, which is only rough for a transition metal's ions, is 0.31 eV for this value.", "ωB97M-V": -0.06, "PBE0-D3(BJ)": 0.21, "r²SCAN-D4": 0.39, "B2GP-PLYP-D3(BJ)": 0.03, "CCSD(T)": -0.14}, {"member": "e⁻ + OsCl3 → OsCl2 + Cl⁻", "ωB97M-V": -0.64, "PBE0-D3(BJ)": -0.27, "r²SCAN-D4": 0.1, "B2GP-PLYP-D3(BJ)": -0.39, "CCSD(T)": -0.55}, {"member": "e⁻ + OsCl4 → OsCl3 + Cl⁻", "note": "The methods disagree on the spin of OsCl4: the singlet is lower in B2GP-PLYP-D3(BJ), by up to 0.04 eV. The relaxed OsCl4 is taken as the quintet in every method.", "ωB97M-V": -0.9, "PBE0-D3(BJ)": -0.62, "r²SCAN-D4": -0.55, "B2GP-PLYP-D3(BJ)": -0.72, "CCSD(T)": -0.81}], "agreement": {"margin": 0.05, "all methods": {"on_each_member's_sign": {"agree": 1, "disagree": 2}, "on_each_pair's_order": {"agree": 3, "disagree": 0}}, "PBE0-D3(BJ) against ωB97M-V": {"on_each_member's_sign": {"agree": 2, "disagree": 1}, "on_each_pair's_order": {"agree": 3, "disagree": 0}, "mean_difference": 0.307, "mean_absolute_difference_as_percent_of_the_mean_size": 57.5, "mean_absolute_difference_in_changes_between_members_as_percent_of_their_mean_size": 11.9}, "r²SCAN-D4 against ωB97M-V": {"on_each_member's_sign": {"agree": 1, "disagree": 2}, "on_each_pair's_order": {"agree": 3, "disagree": 0}, "mean_difference": 0.513, "mean_absolute_difference_as_percent_of_the_mean_size": 96.2, "mean_absolute_difference_in_changes_between_members_as_percent_of_their_mean_size": 46.4}, "B2GP-PLYP-D3(BJ) against ωB97M-V": {"on_each_member's_sign": {"agree": 2, "disagree": 0, "too_close_to_tell": 1}, "on_each_pair's_order": {"agree": 3, "disagree": 0}, "mean_difference": 0.173, "mean_absolute_difference_as_percent_of_the_mean_size": 32.5, "mean_absolute_difference_in_changes_between_members_as_percent_of_their_mean_size": 19.0}, "CCSD(T) against ωB97M-V": {"on_each_member's_sign": {"agree": 3, "disagree": 0}, "on_each_pair's_order": {"agree": 3, "disagree": 0}, "mean_difference": 0.0333, "mean_absolute_difference_as_percent_of_the_mean_size": 16.2, "mean_absolute_difference_in_changes_between_members_as_percent_of_their_mean_size": 20.2}}}, {"quantity": "the threshold at 0 K of dissociative ionisation, in eV", "methods_and_checks": ["A threshold is the least energy that an electron has to bring for the parts at rest, with no barrier or resonance calculated, and a negative one means that the step gives out energy. Single points in PySCF, in a triple-zeta basis with diffuse functions (quadruple zeta for CCSD(T)), on ωB97X-D3(BJ) structures, with a shared spin–orbit shift and, unless the value is vertical, zero-point energy. A member may never have been made. Each ion has the lowest form that any start reached. Other isomers weren't searched for, and may lie lower. The check that follows covers only the members that are marked as within it. On 16 measured thresholds of dissociative ionisation (of halomethanes, three hydrides and three carbonyls), ωB97M-V is off by a mean of 0.25 eV (2.1%), which passes the limit of 3% that was set beforehand, as do its trends."], "members": [{"member": "e⁻ + OsCl → Os⁺ + Cl + 2 e⁻", "note": "The spin–orbit shift, which is only rough for a transition metal's ions, is 0.29 eV for this value.", "ωB97M-V": 12.07, "PBE0-D3(BJ)": 11.91, "r²SCAN-D4": 12.19, "B2GP-PLYP-D3(BJ)": 11.93, "CCSD(T)": 11.72}, {"member": "e⁻ + OsCl4 → OsCl3⁺ + Cl + 2 e⁻", "note": "The methods disagree on the spin of OsCl4: the singlet is lower in B2GP-PLYP-D3(BJ), by up to 0.04 eV. The relaxed OsCl4 is taken as the quintet in every method.", "ωB97M-V": 11.61, "PBE0-D3(BJ)": 11.64, "r²SCAN-D4": 11.59, "B2GP-PLYP-D3(BJ)": 11.44, "CCSD(T)": 11.54}], "agreement": {"margin": 0.05, "all methods": {"on_each_member's_sign": {"agree": 2, "disagree": 0}, "on_each_pair's_order": {"agree": 1, "disagree": 0}}, "PBE0-D3(BJ) against ωB97M-V": {"on_each_member's_sign": {"agree": 2, "disagree": 0}, "on_each_pair's_order": {"agree": 1, "disagree": 0}, "mean_difference": -0.065, "mean_absolute_difference_as_percent_of_the_mean_size": 0.8, "mean_absolute_difference_in_changes_between_members_as_percent_of_their_mean_size": 41.3}, "r²SCAN-D4 against ωB97M-V": {"on_each_member's_sign": {"agree": 2, "disagree": 0}, "on_each_pair's_order": {"agree": 1, "disagree": 0}, "mean_difference": 0.05, "mean_absolute_difference_as_percent_of_the_mean_size": 0.6, "mean_absolute_difference_in_changes_between_members_as_percent_of_their_mean_size": 30.4}, "B2GP-PLYP-D3(BJ) against ωB97M-V": {"on_each_member's_sign": {"agree": 2, "disagree": 0}, "on_each_pair's_order": {"agree": 1, "disagree": 0}, "mean_difference": -0.155, "mean_absolute_difference_as_percent_of_the_mean_size": 1.3, "mean_absolute_difference_in_changes_between_members_as_percent_of_their_mean_size": 6.5}, "CCSD(T) against ωB97M-V": {"on_each_member's_sign": {"agree": 2, "disagree": 0}, "on_each_pair's_order": {"agree": 1, "disagree": 0}, "mean_difference": -0.21, "mean_absolute_difference_as_percent_of_the_mean_size": 1.8, "mean_absolute_difference_in_changes_between_members_as_percent_of_their_mean_size": 60.9}}}, {"quantity": "the threshold at 0 K of dissociative attachment, with the electron on what remains, in eV", "methods_and_checks": ["A threshold is the least energy that an electron has to bring for the parts at rest, with no barrier or resonance calculated, and a negative one means that the step gives out energy. Single points in PySCF, in a triple-zeta basis with diffuse functions (quadruple zeta for CCSD(T)), on ωB97X-D3(BJ) structures, with a shared spin–orbit shift and, unless the value is vertical, zero-point energy. A member may never have been made. Each ion has the lowest form that any start reached. Other isomers weren't searched for, and may lie lower. Thresholds of attachment aren't checked against measurements."], "members": [{"member": "e⁻ + OsCl → Os⁻ + Cl", "note": "The spin–orbit shift, which is only rough for a transition metal's ions, is 0.22 eV for this value.", "ωB97M-V": 2.78, "PBE0-D3(BJ)": 2.7, "r²SCAN-D4": 2.79, "B2GP-PLYP-D3(BJ)": 2.64, "CCSD(T)": 2.47}, {"member": "e⁻ + OsCl4 → OsCl3⁻ + Cl", "note": "The methods disagree on the spin of OsCl4: the singlet is lower in B2GP-PLYP-D3(BJ), by up to 0.04 eV. The relaxed OsCl4 is taken as the quintet in every method.", "ωB97M-V": -0.4, "PBE0-D3(BJ)": 0.04, "r²SCAN-D4": 0.34, "B2GP-PLYP-D3(BJ)": -0.1, "CCSD(T)": -0.33}], "agreement": {"margin": 0.05, "all methods": {"on_each_member's_sign": {"agree": 1, "disagree": 1}, "on_each_pair's_order": {"agree": 1, "disagree": 0}}, "PBE0-D3(BJ) against ωB97M-V": {"on_each_member's_sign": {"agree": 1, "disagree": 0, "too_close_to_tell": 1}, "on_each_pair's_order": {"agree": 1, "disagree": 0}, "mean_difference": 0.18, "mean_absolute_difference_as_percent_of_the_mean_size": 16.4, "mean_absolute_difference_in_changes_between_members_as_percent_of_their_mean_size": 16.4}, "r²SCAN-D4 against ωB97M-V": {"on_each_member's_sign": {"agree": 1, "disagree": 1}, "on_each_pair's_order": {"agree": 1, "disagree": 0}, "mean_difference": 0.375, "mean_absolute_difference_as_percent_of_the_mean_size": 23.6, "mean_absolute_difference_in_changes_between_members_as_percent_of_their_mean_size": 23.0}, "B2GP-PLYP-D3(BJ) against ωB97M-V": {"on_each_member's_sign": {"agree": 2, "disagree": 0}, "on_each_pair's_order": {"agree": 1, "disagree": 0}, "mean_difference": 0.08, "mean_absolute_difference_as_percent_of_the_mean_size": 13.8, "mean_absolute_difference_in_changes_between_members_as_percent_of_their_mean_size": 13.8}, "CCSD(T) against ωB97M-V": {"on_each_member's_sign": {"agree": 2, "disagree": 0}, "on_each_pair's_order": {"agree": 1, "disagree": 0}, "mean_difference": -0.12, "mean_absolute_difference_as_percent_of_the_mean_size": 11.9, "mean_absolute_difference_in_changes_between_members_as_percent_of_their_mean_size": 11.9}}}]}